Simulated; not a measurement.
{"formula": "K3YAc2Te6", "space_group": "C2/m", "property": "electric field gradients and quadrupole couplings", "method": {"name": "r²SCAN+rVV10", "program": "dft", "known_error": "In our tests on 74 crystals, 83 quadrupole couplings of various elements lay typically 10% from the measured ones, and within 25% four times in five, though small ones can be far off."}, "notes": ["The gradients are for atoms at rest. Vzz is the tensor's principal value of largest size. A coupling is the size of eQVzz/h, for the isotope's tabulated quadrupole moment Q (Stone, IAEA, INDC(NDS)-0833, 2021). A site's number counts its element's sites in the structure's order.", "Spin–orbit coupling is left out, which can move the gradients at and beside Te. In our tests it moved some heavy elements' by next to nothing, and Bi's in Bi₂Se₃ by over half.", "We haven't compared a gradient at Ac with measurement, so the known error doesn't cover it.", "The remaining notes are on the crystal's structure and ground state.", "The gap in r²SCAN+rVV10 is typically 20 to 30% too narrow, by our tests.", "With spin–orbit coupling a gap in r²SCAN+rVV10 is usually too narrow, so it needn't be nearer the real one than the gap without."], "caution": "Some of these results are doubtful; see the notes after them.", "structure": {"cell": {"a": 8.148, "b": 14.117, "c": 8.552, "beta": 108.6}, "sites": [["K", "2a", 0, 0, 0], ["K", "4g", 0, 0.3289, 0], ["Y", "2d", 0, 0.5, 0.5], ["Ac", "4h", 0, 0.166, 0.5], ["Te", "4i", 0.2595, 0, 0.7226], ["Te", "8j", 0.2316, 0.3421, 0.7216]], "relaxed_in": "r²SCAN+rVV10", "starting_structure": "a calculated one from the Alexandria database"}, "values": {"sites": {"K1": {"Vzz_1e21_V_per_m2": -0.89, "asymmetry": 0.88, "Vzz_axis": "at 40° to its shortest bond (to Te)", "isotope": "39K", "quadrupole_coupling_size_MHz": 1.3, "highest_NQR_line_MHz": 0.729}, "K2": {"Vzz_1e21_V_per_m2": -0.68, "asymmetry": 0.09, "Vzz_axis": "along c", "isotope": "39K", "quadrupole_coupling_size_MHz": 0.99, "highest_NQR_line_MHz": 0.496}, "Y": {"Vzz_1e21_V_per_m2": -0.189, "asymmetry": 0.21}, "Ac": {"Vzz_1e21_V_per_m2": 5.33, "asymmetry": 0.01}, "Te1": {"Vzz_1e21_V_per_m2": 5.16, "asymmetry": 0.01}, "Te2": {"Vzz_1e21_V_per_m2": 5.03, "asymmetry": 0.04}}}, "ground_state": {"method": "r²SCAN+rVV10", "program": "dft", "energy_above_hull_meV_per_atom": 11, "magnetic_order": "none"}, "notes_on_the_results": {"notes": ["Where the asymmetry is near 1, Vzz's sign and axis say little."]}, "run_times": {"this_property": ["r²SCAN+rVV10 single point with electric field gradients (12 atoms, 100 k-points): 18 s on 16 vCPUs (Intel Xeon)."]}}